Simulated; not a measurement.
{"formula": "UOF4", "space_group": "R3m", "property": "spin–orbit splittings at the band edges", "method": {"name": "r²SCAN with spin–orbit coupling", "program": "dft", "known_error": "In our tests on 11 semiconductors with no atom heavier than tellurium, r²SCAN's split-off energies were typically 5% under the measured ones (in Carrier and Wei, arXiv:cond-mat/0403409), while its gaps are usually too narrow, and its spin splittings have had only one test against measurement (Sakano et al., arXiv:1205.3005)."}, "notes": ["The bands, and so the gap, were made self-consistent with spin–orbit coupling, with no atom moved.", "Coordinates of k are in the reciprocal axes of the conventional cell.", "The remaining notes are on the crystal's structure and ground state.", "Where empty 5f levels set the gap, that in r²SCAN can be far narrower than a hybrid functional's, and we haven't tested it against measurement.", "With spin–orbit coupling a gap in r²SCAN is usually too narrow, so it needn't be nearer the real one than the gap without."], "values": {"r²SCAN_gap_without_the_coupling_eV": 2.87, "r²SCAN_gap_with_the_coupling_eV": 2.42, "valence_top_at": "near k = (0.98, 0.02, 0.33)", "conduction_bottom_at": "near k = (0.4, 0.02, 0.06)", "valence_spin_splitting_meV": 72, "conduction_spin_splitting_meV": 86}, "structure": {"cell": {"a": 13.348, "c": 5.68}, "sites": [["U", "9b", 0.1379, 0.8621, 0], ["O", "9b", 0.196, 0.804, 0.2012], ["F", "9b", 0.0748, 0.9252, 0.7718], ["F", "9b", 0.0774, 0.9226, 0.261], ["F", "18c", 0.0912, 0.3801, 0.7485]], "relaxed_in": "r²SCAN", "starting_structure": "a measured one from the Crystallography Open Database"}, "ground_state": {"method": "r²SCAN", "program": "dft", "energy_above_hull_meV_per_atom": 27, "magnetic_order": "none"}, "notes_on_the_results": {"notes": ["Without the coupling, neither edge is a threefold level that lies clear of the other bands, so no split-off energy is given.", "Spins at the valence edge: the band's two branches lie 72 meV apart. The edge is a valley away from the k-points at which time reversal makes them meet, so it has no linear coefficient. Of such points the band comes nearest to the edge at the zone-boundary point k = (0.5, 0, 0.5), 17 meV lower, near which its branches part by 2αk, with α of 0.22 eV Å roughly along [1 0 −3], 0.05 along [0 1 0], and next to nothing at right angles to both.", "Spins at the conduction edge: the next level's spin isn't opposed to the edge's. The edge and the nearest level with an opposed spin lie 86 meV apart. The edge is a valley away from the k-points at which time reversal makes them meet, so it has no linear coefficient. Of such points the band comes nearest to the edge at Γ, 21 meV higher, near which its branches part by 2αk, with α of 0.17 eV Å across [0 0 1] and next to nothing along it."]}, "run_times": {"this_property": ["r²SCAN+SOC single point with band energies (18 atoms, 36 k-points, with a search for the band edges over many further k-points): 5.2 min on 16 vCPUs (AMD EPYC)."]}}